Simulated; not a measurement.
{"material": "Zn0.67Mg0.33O with Ce on 4.17% of the cation sites and compensating vacancies on 4.17% of the cation sites, stress-free", "series": ["Zn0.67Mg0.33O with 2 X on cation sites and 2 cation vacancies, in a cell of 48 formula units, stress-free: the element X changes", "Zn0.67Mg0.33O with n Ce on cation sites and n cation vacancies, in a cell of 48 formula units, stress-free: the number n changes"], "method": "Plane-wave PAW DFT in our DFT code, with static nuclei, in a neutral periodic cell of 48 formula units, Zn28Mg16Ce2O48. Structures were searched with the learned potential PET-MAD, which also proposed the steps, and relaxed on r²SCAN+rVV10's forces at the k-point (¼, ¼, ¼). Values in r²SCAN, PBEsol and LDA are each relaxed again in that functional, on its own lattice, and HSE06's are single points on the r²SCAN+rVV10 structures. Energies, gaps and charges are taken on four k-points that include Γ, after a search for lower electronic states, which also tries spin in the main method, and in the others if the gap is narrow. A gap is between the last filled and the first empty level there, a defect's included. The smooth cutoff is centred at 570 eV, or 510 eV in HSE06. The cell's size and c/a are free, and it keeps its hexagonal shape. The cations are in one fixed quasi-random arrangement. Coordinations are Hoppe's effective ones, with their weighted bond lengths. The dopants' and vacancies' sites aren't searched again in the reversed state, so it can differ in energy. Uniform reversal is a climbing elastic band on which the columns of atoms along c are held in step. The atoms are otherwise free. A barrier is its top over the starting state. That top wasn't tested for a second unstable direction, so a lower way may lie beside it. The polarisation is half the charge that a reversal moves along c, by Berry phases. Those phases, and the images' and the reversed state's energies, are at (¼, ¼, ¼). The steepest slope is the field along c at which the band's own path would run downhill throughout. Nothing is relaxed in a field, so it only estimates the intrinsic coercive field. Real films switch by nuclei and moving walls, at lower fields. The free path holds no atoms, and its barrier depends on the cell's size. It was searched with PET-MAD, on which its way between the saddles rests. The other methods have only the saddle that is highest in the main one.", "known_errors": ["The checks against measurements give mean differences, for r²SCAN+rVV10 unless another method is named. Our marks were set beforehand. A value's is in brackets, and changes between compositions or stresses have to be within 50% of their size, with 80% going the right way.", "The polarisation, against the remanent one of AlScN, AlBN, AlYN, AlGdN, GaScN and ZnMgO films: 7% off on 15 values (mark 10%); the changes are 37% off; 6 of 6 go the right way. This met our marks.", "The steepest slope of a uniform reversal's energy against its polarisation, in stress-free cells, against alloy films' coercive fields: 4.0 times as large on 9 values (mark 50%). This missed our marks. In clamped AlScN it's 6 times. Films switch by nuclei and moving walls.", "That slope's relative changes, against those of coercive fields: the changes are 39% off; 12 of 14 go the right way. This met our marks.", "Barriers have no measured values. Other dopants weren't checked, nor the effects of vacancies.", "VASP's r²SCAN+rVV10 differs by 1% on 6 barriers (of 228 meV per formula unit on average).", "In undoped crystals, on 24 barriers (of 409 meV per formula unit on average), the differences from the RPA are 3% for r²SCAN+rVV10, 4% for r²SCAN, 8% for PBEsol, 4% for LDA and 2% for HSE06.", "The free path is searched twice, the second time harder, and the lower sound one is kept. ", "Our DFT code warns that the Berry phases' mesh is coarse, but 2×2×4 k-points changed 7 polarisations by 0.2% at most.", "Another quasi-random arrangement of the dopants changed 12 uniform barriers by 4% on average, and 19 meV per formula unit at most."], "starting_state": {"r²SCAN+rVV10": {"a_A": 3.289, "c_A": 5.055, "c_over_a": 1.537, "mean_u": 0.4046, "least_and_most_buckling_of_a_column_A": [0.01, 0.57], "volume_per_cation_site_A3": 23.67, "by_element": {"Zn": {"coordination": 4.0, "bond_A": 1.97, "bader_charge_e": 1.28}, "Mg": {"coordination": 4.0, "bond_A": 1.972, "bader_charge_e": 1.74}, "Ce": {"coordination": 4.4, "bond_A": 2.173, "bader_charge_e": 2.31}, "O": {"coordination": 3.8, "bond_A": 1.977, "bader_charge_e": -1.42}}}, "gap_eV": {"r²SCAN+rVV10": 1.64, "HSE06": 3.26}}, "uniform_reversal": {"by the layered hexagonal structure": {"motion": "Each buckled layer flattens, and buckles the other way.", "barrier_meV_per_formula_unit": {"r²SCAN+rVV10": 32.2, "r²SCAN": 41.0, "PBEsol": 41.1, "LDA": 37.2, "HSE06": 50.6}, "polarisation_uC_per_cm2": {"r²SCAN+rVV10": 70.1, "r²SCAN": 70.5, "PBEsol": 70.7, "LDA": 72.3}, "steepest_slope_as_a_field_there_and_back_MV_per_cm": {"r²SCAN+rVV10": [6.9, 9.5], "r²SCAN": [8.2, 10.7], "PBEsol": [7.8, 9.8], "LDA": [7.7, 10.2]}, "reversed_state's_energy_meV_per_formula_unit": {"r²SCAN+rVV10": -8.6, "r²SCAN": -7.2, "PBEsol": -5.8, "LDA": -7.9}, "r²SCAN+rVV10": {"anions'_mean_travel_against_the_cations_A": 1.031, "effective_charge_of_an_anion_over_that_travel_e": -2.01, "images": {"charge_switched_uC_per_cm2": [0.0, 5.5, 11.7, 20.8, 33.6, 50.7, 73.6, 87.8, 105.2, 118.8, 128.6, 135.5, 140.3], "energy_meV_per_formula_unit": [0.0, 2.7, 8.6, 17.4, 25.6, 27.8, 29.6, 32.3, 27.1, 16.2, 4.2, -5.2, -8.6], "largest_force_left_eV_per_A": 0.07}}, "top": {"r²SCAN+rVV10": {"a_A": 3.423, "c_A": 4.488, "c_over_a": 1.311, "mean_u": 0.5267, "least_and_most_buckling_of_a_column_A": [-0.3, 0.04], "volume_per_cation_site_A3": 22.77, "by_element": {"Zn": {"coordination": 4.2, "bond_A": 2.007, "bader_charge_e": 1.29}, "Mg": {"coordination": 4.5, "bond_A": 2.013, "bader_charge_e": 1.74}, "Ce": {"coordination": 4.1, "bond_A": 2.131, "bader_charge_e": 2.3}, "O": {"coordination": 4.1, "bond_A": 2.015, "bader_charge_e": -1.43}}}, "gap_eV": {"r²SCAN+rVV10": 1.43, "HSE06": 3.12}}}}, "lowest_free_path_found": {"search": "PET-MAD relaxed 10 paths, towards 1 reversed state. The one that was kept, by its r²SCAN+rVV10 top, began as the route by the layered hexagonal structure, taken as a moving front. It has 2 high summits in PET-MAD, of which r²SCAN+rVV10 refined 1.", "barrier_meV_per_formula_unit": {"r²SCAN+rVV10": 24.9, "r²SCAN": 31.3, "PBEsol": 30.7, "LDA": 28.4, "HSE06": 36.7}, "r²SCAN+rVV10": {"barrier_eV_per_cell": 1.2, "barrier_over_the_lowest_uniform_one": 0.77, "columns_at_the_top": {"under a fifth of the way": 1, "on their way": 22, "over four fifths of the way": 1}}, "top": {"r²SCAN+rVV10": {"a_A": 3.417, "c_A": 4.552, "c_over_a": 1.332, "mean_u": 0.5308, "least_and_most_buckling_of_a_column_A": [-0.26, 0.2], "volume_per_cation_site_A3": 23.02, "by_element": {"Zn": {"coordination": 4.1, "bond_A": 1.995, "bader_charge_e": 1.29}, "Mg": {"coordination": 4.4, "bond_A": 2.01, "bader_charge_e": 1.74}, "Ce": {"coordination": 4.5, "bond_A": 2.159, "bader_charge_e": 2.3}, "O": {"coordination": 4.0, "bond_A": 2.008, "bader_charge_e": -1.43}}}, "gap_eV": {"r²SCAN+rVV10": 1.59, "HSE06": 3.22}}}, "changes": {"from": "ZnO with Mg on 33.3% of the cation sites, stress-free", "the barrier to uniform reversal by the layered hexagonal structure, in meV per formula unit": {"r²SCAN+rVV10": -19.0, "r²SCAN": -18.8, "PBEsol": -18.2, "LDA": -19.2, "HSE06": -19.4, "methods_agree_on_the_sign": "yes"}, "the barrier on the lowest free path found, in meV per formula unit": {"r²SCAN+rVV10": -26.2, "r²SCAN": -28.5, "PBEsol": -28.6, "LDA": -27.9, "HSE06": -33.3, "methods_agree_on_the_sign": "yes", "note": "The two paths differ in kind, as only one has its rows in step at its top."}, "the polarisation that reverses by the layered hexagonal structure, in μC/cm²": {"r²SCAN+rVV10": -12.4, "r²SCAN": -11.7, "PBEsol": -11.9, "LDA": -12.6, "methods_agree_on_the_sign": "yes"}}, "r²SCAN+rVV10_structure_at_the_top_by_the_layered_hexagonal_structure": {"cell_A": [[10.268, 0.0, 0.0], [0.0, 11.857, 0.0], [0.0, 0.0, 8.976]], "fractional_positions": {"Zn": "0.9988 0.9999 0.9690; 0.1722 0.2480 0.9699; 0.0012 0.1641 0.2119; 0.9993 0.9995 0.4692; 0.1717 0.2407 0.4685; 0.0016 0.1698 0.7201; 0.1884 0.4060 0.7023; 0.1655 0.9162 0.2232; 0.1643 0.9215 0.7210; 0.3367 0.1627 0.2117; 0.4952 0.4200 0.2052; 0.4987 0.2501 0.4624; 0.3339 0.4988 0.9647; 0.4953 0.7512 0.9697; 0.4982 0.9164 0.2154; 0.4876 0.7523 0.4690; 0.5021 0.9193 0.7214; 0.8352 0.2571 0.9525; 0.6685 0.1681 0.2115; 0.6626 0.0006 0.4632; 0.8331 0.2405 0.4621; 0.6704 0.1728 0.7165; 0.6723 0.5054 0.9702; 0.8305 0.9205 0.2162; 0.6465 0.5019 0.4452; 0.8234 0.7557 0.4996; 0.6519 0.6722 0.7146; 0.8298 0.9232 0.7203", "Mg": "0.1742 0.4055 0.2433; 0.0155 0.4908 0.9806; 0.1560 0.7492 0.9541; 0.1546 0.7479 0.5182; 0.3302 0.9958 0.9669; 0.5043 0.2507 0.9690; 0.3315 0.9973 0.4725; 0.3409 0.1656 0.7239; 0.5088 0.4161 0.7245; 0.3308 0.6665 0.2190; 0.3354 0.5002 0.4768; 0.3309 0.6664 0.7253; 0.6680 0.0019 0.9705; 0.8286 0.4072 0.2123; 0.8326 0.7492 0.9453; 0.6542 0.6719 0.2190", "Ce": "0.9889 0.6548 0.2506; 0.8757 0.4653 0.6578", "O": "0.9978 0.9988 0.2323; 0.1700 0.2380 0.2320; 0.0012 0.1650 0.4850; 0.1783 0.4049 0.4735; 0.9976 0.0031 0.7334; 0.1724 0.2453 0.7349; 0.9991 0.1691 0.9737; 0.1826 0.4092 0.0040; 0.0024 0.4780 0.2153; 0.1678 0.7502 0.2364; 0.9845 0.6637 0.4895; 0.1632 0.9147 0.4816; 0.0405 0.4932 0.7677; 0.1757 0.7592 0.7358; 0.9929 0.6632 0.0029; 0.1635 0.9154 0.9895; 0.3331 0.9990 0.2357; 0.5005 0.2530 0.2179; 0.3403 0.1625 0.4905; 0.4990 0.4123 0.4917; 0.3331 0.9997 0.7317; 0.5045 0.2513 0.7412; 0.3393 0.1620 0.9733; 0.5049 0.4199 0.9673; 0.3366 0.5024 0.2450; 0.4905 0.7527 0.2320; 0.3247 0.6672 0.4892; 0.5002 0.9169 0.4840; 0.3425 0.5005 0.7229; 0.4925 0.7531 0.7343; 0.3266 0.6649 0.9832; 0.4993 0.9176 0.9804; 0.6628 0.0025 0.2208; 0.8354 0.2431 0.2315; 0.6633 0.1655 0.4790; 0.8106 0.4113 0.4497; 0.6653 0.0069 0.7404; 0.8397 0.2677 0.7142; 0.6739 0.1705 0.9767; 0.8371 0.4205 0.9862; 0.6642 0.5025 0.2187; 0.8148 0.7580 0.2412; 0.6566 0.6652 0.4707; 0.8292 0.9219 0.4823; 0.6733 0.5084 0.7287; 0.8118 0.7572 0.7279; 0.6647 0.6711 0.9898; 0.8337 0.9147 0.9817"}}, "run_times": ["one route's r²SCAN+rVV10 relaxations and elastic bands in our DFT code, with starts and steps from PET-MAD (94 atoms): 991 s on 8 vCPUs (AMD EPYC 9755).", "a search for paths with PET-MAD, and its r²SCAN+rVV10 saddles in our DFT code, 2 runs (94 atoms): 1,717 to 4,068 s each on 16 vCPUs (Intel Xeon 6975P-C).", "r²SCAN+rVV10 single points in our DFT code, with a search for lower electronic states and Bader charges (94 atoms): 1,053 s on 8 vCPUs (AMD EPYC 9755).", "the phases, bands and saddle relaxed again in r²SCAN, in our DFT code, with steps from PET-MAD (94 atoms): 756 s on 8 vCPUs (AMD EPYC 9755).", "r²SCAN single points in our DFT code, with a search for lower electronic states (94 atoms): 457 s on 8 vCPUs (AMD EPYC 9755).", "the phases, bands and saddle relaxed again in PBEsol, in our DFT code, with steps from PET-MAD (94 atoms): 723 s on 8 vCPUs (AMD EPYC 9755).", "PBEsol single points in our DFT code, with a search for lower electronic states (94 atoms): 319 s on 8 vCPUs (AMD EPYC 9755).", "the phases, bands and saddle relaxed again in LDA, in our DFT code, with steps from PET-MAD (94 atoms): 553 s on 8 vCPUs (AMD EPYC 9755).", "LDA single points in our DFT code, with a search for lower electronic states (94 atoms): 245 s on 8 vCPUs (AMD EPYC 9755).", "HSE06 single points in our DFT code, with a search for lower electronic states (94 atoms): 59 s on one H100.", "r²SCAN+rVV10 single points in our DFT code, with a search for lower electronic states and Berry phases (94 atoms): 689 s on 8 vCPUs (AMD EPYC 9755).", "r²SCAN single points in our DFT code, with a search for lower electronic states and Berry phases (94 atoms): 665 s on 8 vCPUs (AMD EPYC 9755).", "PBEsol single points in our DFT code, with a search for lower electronic states and Berry phases (94 atoms): 438 s on 8 vCPUs (AMD EPYC 9755).", "LDA single points in our DFT code, with a search for lower electronic states and Berry phases (94 atoms): 428 s on 8 vCPUs (AMD EPYC 9755)."]}